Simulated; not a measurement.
{"formula": "Ti3Ru4Sn", "space_group": "Pmmm", "property": "band gap", "method": {"name": "HSE06, without phonons or spin–orbit coupling, but for the values that name the coupling", "program": "dft", "known_error": "In our tests HSE06 closed several narrow gaps, of up to 0.3 eV, and an optical one of 0.75 eV. A zero can also be false where the real crystal has a lower symmetry."}, "structure": {"cell": {"a": 3.116, "b": 4.369, "c": 8.757}, "sites": [["Ti", "1a", 0, 0, 0], ["Ti", "2r", 0, 0.5, 0.2482], ["Ru", "1f", 0.5, 0.5, 0], ["Ru", "1h", 0.5, 0.5, 0.5], ["Ru", "2s", 0.5, 0, 0.2407], ["Sn", "1c", 0, 0, 0.5]], "relaxed_in": "r²SCAN", "starting_structure": "a calculated one from the Alexandria database"}, "values": {"band_gap_eV": 0.0, "band_gap_with_spin_orbit_eV": 0.0}, "ground_state": {"method": "r²SCAN", "program": "dft", "energy_above_hull_meV_per_atom": 46, "band_gap_eV": 0.0, "band_gap_with_spin_orbit_eV": 0.0, "magnetic_order": "none"}, "notes_on_the_results": {"notes": ["When HSE06 is made self-consistent with spin–orbit coupling, there is still no gap."]}, "run_times": {"this_property": ["HSE06 single point with band energies (8 atoms, 150 k-points, bands at 6 k-points): 20 s on 16 vCPUs (AMD EPYC).", "r²SCAN+SOC single point with band energies (8 atoms, 216 k-points, with a search for the band edges over many further k-points): 10 s on 16 vCPUs (AMD EPYC).", "HSE06+SOC single point with band energies (8 atoms, 150 k-points, bands at 2 k-points): 2.4 min on 16 vCPUs (AMD EPYC).", "Together these used 46 vCPU-minutes."]}}